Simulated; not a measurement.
{"formula": "RbPb2Br5", "space_group": "I4/mcm", "property": "relaxed structure and ground state", "method": {"name": "RPBE", "program": "dft", "in_general": "The crystal is relaxed with density functional theory in a plane-wave PAW code, using RPBE, a GGA functional, with spin. DFT starts from a learned potential's guess (PET-MAD or PET-OMat) where that lies near the starting structure, and from the starting structure too where the guess goes far. A few collinear magnetic orders are tried wherever a moment survives, and the relaxation keeps the starting symmetry unless such an order lowers it. All this is at 0 K, for perfectly ordered crystals, without zero-point energy, spin–orbit coupling, a Hubbard U or long-range dispersion forces.", "caveats": ["Spin–orbit coupling, which is left out, may narrow this gap. In our tests on 186 insulators with lead, pooled over methods from PBE and r²SCAN to hybrids and G₀W₀, it took 0.3 eV off the gap in the median, and up to 1.4."]}, "structure": {"cell": {"a": 8.884, "c": 16.332}, "sites": [["Rb", "4a", 0, 0, 0.25], ["Pb", "8h", 0.181, 0.681, 0], ["Br", "4c", 0, 0, 0], ["Br", "16l", 0.1586, 0.6586, 0.3741]], "relaxed_in": "RPBE", "starting_structure": "a measured one from the Crystallography Open Database", "before_relaxation": {"space_group": "I4/mcm", "cell": {"a": 8.41, "c": 14.5}, "sites": [["Rb", "4a", 0, 0, 0.25], ["Pb", "8h", 0.158, 0.658, 0], ["Br", "4c", 0, 0, 0], ["Br", "16l", 0.163, 0.663, 0.365]]}}, "values": {"volume_Å3_per_atom": 40.28, "density_g_per_cm3": 4.63, "formation_energy_eV_per_atom": -1.145, "band_gap_eV": 3.11, "least_direct_gap_eV": 3.14, "magnetic_order": "none"}, "measured": ["Measured at an unlisted temperature: a = 8.410 Å and c = 14.500 Å (Journal of the Chemical Society, page 119, 1937; COD 1010211). Cells that old were often given in kX units, and so may be 0.2% too short. The relaxed volume is 25.7% larger. In the measured cell, the relaxed fractional coordinates put every atom within 0.28 Å of its measured place. One Rb atom's nearest neighbours in the measured crystal include Br at 3.62 Å, and in the relaxed one those two lie 4.08 Å apart."], "notes_on_the_results": {"notes": ["Relaxed RbPb₂Br₅: space group I4/mcm, 16 atoms in the primitive cell, 40.28 Å³ per atom, 4.63 g/cm³", "Neighbours: Rb has 10 Br (8 at 3.91 and 2 at 4.08 Å). Pb has 4 Br (2 at 2.88 and 2 at 3.26 Å, the nearest two 91° apart) [PbBr₄, all to one side, with angles of 79, 91 and 149°; 4 more Br at 3.66 Å]. Br1 has 4 Pb at 3.26 Å and 2 Rb at 4.08 Å. Br2 has 1 Pb at 2.88 Å and 2 Rb at 3.91 Å.", "Formation energy: −1.145 eV per atom, from bcc Rb (space group Im-3m), fcc Pb (space group Fm-3m) and solid Br₂ (space group Cmce).", "Magnetism: no moments survive from a start with parallel spins.", "Band gap (RPBE): 3.11 eV, indirect, from a point near k = (0.5, 0, 0.03) to the zone-boundary point k = (0, 0, 1). The least direct gap is 3.14 eV, at the zone-boundary point k = (0, 0, 1). Spin–orbit coupling, which is left out, may narrow this gap. In our tests on 186 insulators with lead, pooled over methods from PBE and r²SCAN to hybrids and G₀W₀, it took 0.3 eV off the gap in the median, and up to 1.4. Here k is in the reciprocal axes of the conventional cell."]}, "run_times": {"this_calculation": ["RPBE single point (16 atoms, 16 k-points, spin-polarised): 18 s on 4 vCPUs (Intel Xeon).", "RPBE relaxation, 2 runs (16 atoms, 16 k-points): 26 s (7 steps) and 27 s (5 steps) on 4 vCPUs (Intel Xeon).", "RPBE relaxation (16 atoms, 75 k-points, 2 steps): 5 s on 16 vCPUs (AMD EPYC).", "RPBE single point with band energies (16 atoms, 16 k-points, bands at 38 k-points): 9 s on 16 vCPUs (Intel Xeon).", "RPBE single point with band energies (16 atoms, 16 k-points, bands at 36 k-points): 26 s on 4 vCPUs (Intel Xeon).", "Together these used 10 vCPU-minutes."]}}